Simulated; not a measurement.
{"formula": "La4SnSb2", "space_group": "I-42d", "property": "Mössbauer parameters", "of": {"nucleus": "119Sn"}, "method": {"name": "r²SCAN+rVV10", "program": "dft", "known_error": "In our tests its isomer shifts missed 27 measured ones by 0.12 mm/s on average, and its splittings were typically a quarter off, and too large for tin(II)."}, "notes": ["The parameters are for atoms at rest. Velocities are for the γ ray of 23.87 keV. The splitting has the sign of eQVzz, for the excited level's tabulated quadrupole moment Q of −132 mb (Stone, IAEA, INDC(NDS)-0833, 2021).", "The isomer shift is against CaSnO₃ or SnO₂, from the density at the nucleus by a straight line that is fitted to the measured shifts of 27 sites. How well it ranks similar crystals hasn't been tested.", "Spin–orbit coupling is left out, which can move the gradients at and beside Sn and Sb. In our tests it moved some heavy elements' by next to nothing, and Bi's in Bi₂Se₃ by over half."], "values": {"sites": {"Sn": {"isomer_shift_mm_per_s": 1.9, "quadrupole_splitting_mm_per_s": -0.29, "Vzz_1e21_V_per_m2": 3.56, "asymmetry": 0, "Vzz_axis": "along c"}}}, "structure": {"cell": {"a": 9.708, "c": 9.724}, "sites": [["La", "16e", 0.0695, 0.1789, 0.3039], ["Sn", "4a", 0, 0, 0], ["Sb", "8d", 0.3751, 0.25, 0.125]], "relaxed_in": "r²SCAN+rVV10", "starting_structure": "a calculated one from the Materials Project"}, "ground_state": {"method": "r²SCAN+rVV10", "program": "dft", "energy_above_hull_meV_per_atom": 1, "magnetic_order": "none"}, "notes_on_the_results": {"notes": ["By Löwdin's projections, Sn's valence shell holds 1.38 s and 3.17 p electrons, of which the p orbital along the axis of Vzz holds 1.06 electrons, and the two across it 1.05 each on average. These counts move charge from anions to cations, so they compare only between sites with like neighbours, and to about 0.03 electron. In our tests an imbalance of under 0.2 electron followed the gradient poorly. In a few test crystals an s electron was worth about +3.6 mm/s of shift, and a p electron −0.4."]}, "run_times": {"this_property": ["r²SCAN+rVV10 single point with electric field gradients, 2 runs (14 atoms): 21 s (192 k-points) and 37 s (8×8×8 k-mesh) on 16 vCPUs (AMD EPYC).", "r²SCAN+rVV10 single point (14 atoms, 192 k-points): 32 s on 16 vCPUs (AMD EPYC).", "Together these used 24 vCPU-minutes."]}}